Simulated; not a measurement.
{"formula": "Mn2AuI8", "space_group": "C2/m", "property": "band gap", "method": {"name": "HSE06, without phonons or spin–orbit coupling", "program": "dft", "known_error": "In our tests HSE06 and r²SCAN disagreed on which magnets are half-metals, as on Co₂MnSi and Co₂FeSi, and we have no test of one spin's gap against measurement."}, "notes": ["HSE06 exaggerates a metal's splitting of the spins, and can make a half-metal of one that really has no such gap, or no moments.", "The calculation keeps the crystal's symmetry, so it could miss a gap that needs orbitals or charges to order, or atoms to pair.", "The remaining notes are on the crystal's structure and ground state.", "r²SCAN+U+rVV10 can choose the wrong magnetic order, or give one to a crystal that really has none."], "caution": "The crystal's structure or ground state is in some doubt; see the notes after the results.", "values": {"band_gap_eV": 0.0, "gap_of_one_spin_eV": 1.47, "sizes_of_the_largest_moments_within_atomic_spheres_μB": {"Mn": 4.45}}, "structure": {"cell": {"a": 12.58, "b": 7.878, "c": 11.341, "beta": 130.8}, "sites": [["Mn", "4i", 0.0837, 0, 0.3938], ["Au", "2a", 0, 0, 0], ["I", "4i", 0.1819, 0, 0.6923], ["I", "4i", 0.3482, 0, 0.4884], ["I", "8j", -0.021, 0.239, 0.1489]], "relaxed_in": "r²SCAN+U+rVV10 (U = 1.7 eV on Mn)", "starting_structure": "a calculated one from the Alexandria database"}, "ground_state": {"method": "r²SCAN+U+rVV10", "program": "dft", "energy_above_hull_meV_per_atom": 115, "band_gap_eV": 0.0, "band_gap_with_spin_orbit_eV": 0.0, "magnetic_order": "ferromagnetic", "kind_of_order_is_decided_in_this_method": false}, "notes_on_the_results": {"notes": ["The valence and conduction bands overlap, by at least 0.11 eV.", "It is a half-metal in HSE06: the minority spin has a gap of 1.47 eV, with the Fermi level about 0.5 eV above the gap's lower edge.", "In r²SCAN+U+rVV10 it is a half-metal too.", "The remaining notes are on the crystal's structure and ground state.", "The crystal's relaxation moved far from the starting structure.", "The magnetic order is undecided, since the lowest states are too close to rank with confidence.", "The crystal comes out as a metal with its U, which suits insulators: a U favours moments, and an order of charges or orbitals that would open a gap can be missed."]}, "run_times": {"this_property": ["HSE06 single point with band energies, 2 runs (11 atoms, 45 k-points, bands at 11 k-points, spin-polarised): 70 to 93 s each on 32 vCPUs (Intel Xeon).", "PBEsol+U single point, 2 runs (11 atoms, 9 k-points, spin-polarised): 13 to 17 s each on 4 vCPUs (Intel Xeon).", "PBEsol+U search for the lowest filling of the orbitals (11 atoms, 9 k-points, spin-polarised, light settings): 15 s on 4 vCPUs (Intel Xeon).", "Together these used 90 vCPU-minutes."]}}